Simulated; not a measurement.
{"title": "The residual resistivity of PtSi (MnP type) with Pt on sites of Si, 6.0 for each 100 of all its sites, which is 12% of its Si sites", "composition, at.%": {"Si": 44.0, "Pt": 56.0}, "the perfect crystal": "PtSi (MnP type), Pnma (62)", "series": ["The residual resistivity of PtSi (MnP type) with Pt on sites of Si", "The residual resistivity of PtSi (MnP type) with defects, about 6 for each 100 of all the crystal's sites", "The residual resistivity of silicides with the other element on sites of Si, about 6 for each 100 of all the crystal's sites"], "method": "The Kubo–Greenwood formula, summed by our own script on the levels and velocities of plane-wave PAW DFT in VASP 6.6.1, in r²SCAN, PBEsol and LDA, all on structures that PBEsol relaxed at 400 eV on 2×2×2 k-points. Each method has one self-consistent run on each cell, on 8 other inequivalent k-points, at 400 eV, with a Gaussian smearing of 0.1 eV and the PBE PAW datasets Si and Pt. The runs have no spin, and no moments were tried. A periodic cell conducts perfectly by itself, so each one's conductivity, as a mean over directions, was summed with an added scattering rate η of 0.1 to 0.5 eV (a Lorentzian's half width), and fitted to 1/(ρ + aη) + cη. The result is the cells' mean ρ, and the extrapolation is our own. The atoms are at rest, so it leaves out phonons, as well as grain boundaries, surfaces, spin–orbit coupling and localisation beyond the cell.", "structures found by": "Three supercells of different shapes each had 100 Si and 100 Pt sites. In each, 12 random Si atoms were replaced by Pt. Each cell was shaken and relaxed on the learned potential PET-MAD, and PBEsol then relaxed its atoms and its cell. The disorder is frozen in, and wasn't annealed. We didn't calculate whether the crystal would hold so much, or would hold it in this form, so a real film may instead have other defects, clusters or a second phase.", "our tests": "We compared about 680 of our results with about 3 defects for each 100 sites, in PBEsol, with the dilute limit by another method and program, which they needn't match exactly. In hosts with ample carriers, about 530 defects with no spin gave a median of 0.99 times that limit, with four fifths between 0.78 and 1.22 times, and all between 0.3 and 2.5. Another 70 weak scatterers, whose limit is under 5 µΩ·cm, gave 0.8 to 2.3 times, and 34 that were run with spin 0.2 to 1.9. In semimetals and other hosts with few carriers, 46 gave 0.1 to 3.3 times. That leaves out the cases that we call unresolved and ten whose guests lay in another place, and no larger amount was compared. The functionals share these errors, so their spread is no bound on them.", "lab check": "This method narrowly passed its lab check on crystals. r²SCAN (or PBEsol, for three with moments) was off by a factor of 1.32 on average, where our limit for passing is 1.35, against the measured residual resistivities of 21 crystals with 2 to 26% of vacancies or solutes. It gave 0.6 to 1.3 times the measured value, but 3.5 times for one nitride whose perfect crystal is unstable. It put in the right order all ten pairs that differ only in amount, and whose measured values differ by over 20%. None had interstitials or exchanged atoms, and none was of NiAl, TiN, Ru, Mo, Rh or Ir.", "doubts": ["Some of these results are doubtful; see the notes after them."], "results": {"r²SCAN": {"the residual resistivity, in µΩ·cm": 114, "the same from each cell alone, µΩ·cm": [112, 127, 105], "the same from η of 0.2 to 0.6 eV, µΩ·cm": 120, "the same for the perfect crystal, which should give zero, µΩ·cm": 2.2, "states at the Fermi level, per eV and atom": 0.27, "the perfect crystal's states there": 0.27}, "PBEsol": {"the residual resistivity, in µΩ·cm": 113, "the same from each cell alone, µΩ·cm": [110, 127, 103], "the same from η of 0.2 to 0.6 eV, µΩ·cm": 119, "the same for the perfect crystal, which should give zero, µΩ·cm": 2.8, "states at the Fermi level, per eV and atom": 0.29, "the perfect crystal's states there": 0.29}, "LDA": {"the residual resistivity, in µΩ·cm": 113, "the same from each cell alone, µΩ·cm": [110, 127, 103], "the same from η of 0.2 to 0.6 eV, µΩ·cm": 118, "the same for the perfect crystal, which should give zero, µΩ·cm": 2.9, "states at the Fermi level, per eV and atom": 0.29, "the perfect crystal's states there": 0.28}}, "the methods' range, as % of their mean": 1, "the resistivity over the number of defects for each 100 of all the sites, µΩ·cm": {"r²SCAN": 19, "PBEsol": 19, "LDA": 19}, "each element's rough share of the states at the Fermi level within the atoms' spheres, in r²SCAN, %": {"Si": 15, "Pt": 85}, "the relaxed cells, in PBEsol": {"density, g/cm³": 13.5, "the perfect crystal's density, g/cm³": 12.4, "swelling over the perfect crystal with as many sites, % by volume (unsure by 0.5 points or more)": 0.5, "the largest principal strain of any cell against the perfect crystal, at equal volumes, % (unsure by up to 2 points)": 4.9, "rms move of the atoms from their sites, Å": 0.22, "shortest and typical distance from an atom of the first element to the nearest of the second, Å": {"Si–Si": [2.66, 2.8], "Si–Pt": [2.28, 2.39], "Pt–Pt": [2.56, 2.77]}}, "the first cell": {"vectors, Å": [[5.578, 3.495, -12.239], [11.161, 7.036, 6.136], [5.58, -14.055, -0.02]], "atoms, Å": [["Si", 12.25, -9.66, -8.66], ["Si", 10.18, 6.1, -9.71], ["Si", 7.41, -11.32, 0.43], ["Si", 12.17, -6.08, -8.8], ["Si", 10.19, -7.86, 2.56], ["Si", 14.9, -6.2, -6.72], ["Si", 7.36, -7.78, 0.44], ["Si", 12.15, -2.66, -8.72], ["Si", 10.14, -4.33, 2.58], ["Si", 14.94, -2.67, -6.56], ["Si", 7.6, -4.18, 0.39], ["Si", 6.46, -2.81, -2.69], ["Si", 10.09, -0.88, -3.48], ["Si", 7.43, -0.87, -5.72], ["Si", 12.07, 0.83, -8.61], ["Si", 10.07, -0.98, 2.64], ["Si", 14.91, 0.85, -6.61], ["Si", 7.45, -1.06, 0.36], ["Si", 6.38, 0.91, -2.77], ["Si", 10.32, 2.88, -3.26], ["Si", 9.3, 0.66, -0.49], ["Si", 12.1, 4.3, -8.7], ["Si", 10.1, 2.58, 2.57], ["Si", 14.93, 4.37, -6.57], ["Si", 7.57, 2.76, 0.44], ["Si", 12.13, -9.76, -2.63], ["Si", 10.54, 6.09, -3.17], ["Si", 13.23, -8.16, -5.77], ["Si", 12.11, -9.67, 3.58], ["Si", 10.18, 6.12, 2.59], ["Si", 14.95, 7.93, -6.65], ["Si", 13.17, -8.04, 0.34], ["Si", 12.17, -6.14, -2.66], ["Si", 15.84, -4.64, -3.5], ["Si", 15.0, -6.01, -0.42], ["Si", 12.9, -4.4, -5.66], ["Si", 12.17, -6.11, 3.54], ["Si", 15.8, -4.27, 2.61], ["Si", 20.55, -2.55, -6.64], ["Si", 12.92, -4.38, 0.45], ["Si", 12.13, -2.62, -2.55], ["Si", 15.74, -0.99, -3.58], ["Si", 14.91, -2.61, -0.49], ["Si", 12.89, -0.95, -5.64], ["Si", 12.23, -2.58, 3.56], ["Si", 15.78, -0.71, 2.53], ["Si", 14.85, -2.41, 5.71], ["Si", 12.96, -0.84, 0.47], ["Si", 12.11, 0.86, -2.65], ["Si", 15.77, 2.58, -3.6], ["Si", 14.97, 0.94, -0.47], ["Si", 12.87, 2.65, -5.58], ["Si", 12.12, 0.81, 3.53], ["Si", 3.66, -6.35, -0.32], ["Si", 13.02, 2.84, 0.38], ["Si", 15.79, 6.12, -3.62], ["Si", 12.91, 6.13, -5.65], ["Si", 12.09, 4.36, 3.62], ["Si", 4.47, -1.11, -3.57], ["Si", 3.81, -2.81, -0.48], ["Si", 4.62, 2.64, -9.76], ["Si", 3.62, 0.95, -6.62], ["Si", 18.51, -4.38, -5.66], ["Si", 17.78, -6.1, 3.51], ["Si", 3.84, 0.88, -0.54], ["Si", 17.74, -2.82, -2.64], ["Si", 10.24, -7.94, -9.67], ["Si", 9.29, -10.0, -6.39], ["Si", 18.54, -0.72, -5.66], ["Si", 6.6, -9.6, -2.57], ["Si", 10.16, -7.86, -3.43], ["Si", 9.46, -9.58, -0.49], ["Si", 7.41, -8.03, -5.69], ["Si", 17.73, 0.79, -2.64], ["Si", 10.06, -4.42, -9.69], ["Si", 9.34, -6.25, -6.63], ["Si", 6.42, -5.97, -2.71], ["Si", 10.14, -4.42, -3.56], ["Si", 9.4, -6.03, -0.48], ["Si", 7.28, -4.41, -5.65], ["Si", 6.53, -2.71, -8.76], ["Si", 10.19, -0.88, -9.62], ["Si", 9.33, -2.58, -6.61], ["Si", 7.33, -1.06, -11.76], ["Si", 6.54, 0.84, -8.79], ["Si", 10.16, 2.61, -9.61], ["Si", 9.1, 1.47, -6.37], ["Si", 1.82, -0.9, 0.52], ["Pt", 9.16, 4.28, -6.56], ["Pt", 5.55, 0.77, 1.22], ["Pt", 11.19, -7.79, -7.46], ["Pt", 8.33, 4.45, -10.46], ["Pt", 13.89, -7.77, -8.25], ["Pt", 11.17, -9.64, 1.23], ["Pt", 11.17, -4.42, -7.33], ["Pt", 8.37, -9.5, 1.79], ["Pt", 13.96, -4.33, -8.05], ["Pt", 11.14, -6.1, 1.2], ["Pt", 11.17, -0.96, -7.31], ["Pt", 8.36, -6.03, 1.85], ["Pt", 13.96, -0.96, -7.94], ["Pt", 9.24, -2.62, -0.4], ["Pt", 11.1, -2.62, -4.92], ["Pt", 5.51, -0.95, -1.23], ["Pt", 8.35, -2.7, -4.29], ["Pt", 8.12, -0.84, -2.05], ["Pt", 11.27, -2.62, 1.31], ["Pt", 11.16, 2.52, -7.28], ["Pt", 8.28, -2.62, 2.15], ["Pt", 13.89, 2.68, -7.91], ["Pt", 7.2, 2.79, -5.41], ["Pt", 11.12, 0.94, -4.87], ["Pt", 5.67, 2.6, -0.95], ["Pt", 8.39, 0.71, -4.25], ["Pt", 8.31, 2.27, -1.98], ["Pt", 11.06, 0.71, 1.31], ["Pt", 11.16, 6.07, -7.42], ["Pt", 8.29, 0.87, 1.83], ["Pt", 13.95, 6.12, -7.95], ["Pt", 9.15, 4.3, -0.5], ["Pt", 11.25, 4.46, -4.9], ["Pt", 11.22, -7.93, -1.17], ["Pt", 8.57, 4.55, -3.8], ["Pt", 13.98, -7.53, -1.96], ["Pt", 11.16, 4.28, 1.35], ["Pt", 16.74, -4.39, -7.34], ["Pt", 8.32, 4.46, 2.1], ["Pt", 13.98, -7.79, 4.26], ["Pt", 16.65, -6.34, -5.16], ["Pt", 11.2, -4.46, -1.25], ["Pt", 13.92, -6.15, -4.44], ["Pt", 13.94, -4.41, -1.95], ["Pt", 16.63, -6.08, 1.39], ["Pt", 16.76, -0.9, -7.31], ["Pt", 13.87, -6.15, 1.83], ["Pt", 13.99, -4.26, 4.24], ["Pt", 16.7, -2.79, -4.93], ["Pt", 11.22, -0.83, -1.2], ["Pt", 13.89, -2.66, -4.25], ["Pt", 14.0, -0.84, -1.89], ["Pt", 16.74, -2.49, 1.27], ["Pt", 16.63, 2.55, -7.35], ["Pt", 13.99, -2.65, 1.8], ["Pt", 13.97, -0.78, 3.96], ["Pt", 16.67, 0.76, -4.93], ["Pt", 11.11, 2.27, -0.98], ["Pt", 13.9, 0.78, -4.38], ["Pt", 13.94, 2.31, -2.1], ["Pt", 4.79, -4.42, -3.5], ["Pt", 5.71, -6.33, -5.22], ["Pt", 11.12, 2.59, 4.93], ["Pt", 13.86, 0.98, 1.72], ["Pt", 13.9, 2.44, 4.41], ["Pt", 12.16, 4.42, -2.26], ["Pt", 14.64, 4.32, -0.46], ["Pt", 16.73, 4.36, -4.95], ["Pt", 10.95, 6.27, -0.74], ["Pt", 14.01, 4.37, -4.33], ["Pt", 14.06, 6.35, -2.1], ["Pt", 13.22, 6.43, 0.53], ["Pt", 5.71, -2.48, -5.18], ["Pt", 11.18, 6.19, 4.95], ["Pt", 13.87, 4.34, 2.16], ["Pt", 2.78, -1.01, -1.68], ["Pt", 17.55, -6.09, -2.62], ["Pt", 16.76, 7.9, -4.99], ["Pt", 16.59, -4.2, -0.98], ["Pt", 13.99, 7.94, -4.42], ["Pt", 19.59, -4.24, -2.12], ["Pt", 5.06, 2.75, -3.63], ["Pt", 18.8, -4.6, 0.53], ["Pt", 5.51, 0.53, -5.16], ["Pt", 5.61, -11.39, -1.21], ["Pt", 3.14, 0.87, -3.66], ["Pt", 8.44, -11.29, -1.75], ["Pt", 11.16, -9.65, -11.11], ["Pt", 16.79, -1.02, -1.32], ["Pt", 19.52, -2.51, -4.38], ["Pt", 8.43, -8.15, -7.89], ["Pt", 11.16, -9.15, -5.12], ["Pt", 5.59, -7.81, -1.23], ["Pt", 8.44, -9.46, -4.08], ["Pt", 8.38, -7.77, -1.79], ["Pt", 18.73, 2.56, -5.68], ["Pt", 11.17, -6.12, -11.12], ["Pt", 16.79, 2.55, -1.31], ["Pt", 8.5, -6.35, -10.11], ["Pt", 8.41, -4.4, -7.92], ["Pt", 11.13, -6.18, -4.93], ["Pt", 5.65, -4.37, -0.91], ["Pt", 8.36, -6.22, -4.32], ["Pt", 8.29, -4.55, -2.06], ["Pt", 5.57, -6.2, 1.24], ["Pt", 5.63, -0.92, -7.54], ["Pt", 8.45, -2.5, -10.11], ["Pt", 8.45, -0.65, -7.88], ["Pt", 5.55, -2.6, 1.27], ["Pt", 5.51, 2.61, -7.48], ["Pt", 8.34, 0.71, -10.46], ["Pt", 8.22, 2.51, -8.35]]}, "notes_on_the_results": {"doubts": ["Even with no defects, the shaken crystal's atoms ended 0.10 Å (rms) from the sites that another functional gave, so the host is unstable, or its structure depends on the functional. Its own distortion is in these values and in the perfect crystal's.", "In our other runs, in r²SCAN, this crystal distorted throughout a point defect's cell, so part of the value may come from the host's own distortion.", "A cell changed its shape by 5%, which a film's surroundings might not allow."]}, "run_times": ["relaxations with the learned potential PET-MAD, and not DFT, 4 runs (200 atoms): 33 to 63 s each on 4 vCPUs (AMD EPYC, Intel Xeon).", "PBEsol relaxation, in VASP, 5 runs (200 atoms): 600 to 4,698 s each on 32 vCPUs (AMD EPYC, Intel Xeon).", "r²SCAN single point with optical matrix elements, in VASP, 6 runs (200 atoms): 1,294 to 3,282 s each on 32 vCPUs (AMD EPYC, Intel Xeon).", "PBEsol single point with optical matrix elements, in VASP, 6 runs (200 atoms): 803 to 2,282 s each on 32 vCPUs (AMD EPYC, Intel Xeon).", "LDA single point with optical matrix elements, in VASP, 6 runs (200 atoms): 789 to 2,275 s each on 32 vCPUs (AMD EPYC, Intel Xeon)."]}